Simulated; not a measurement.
{"defect": "a vacancy of Ge", "place": "9.0 Å into the Si₀.₂₅Ge₀.₇₅ from interface 2, relaxed Si₀.₂₅Ge₀.₇₅(001) under SiO₂", "stack": "SiO₂ on relaxed Si₀.₂₅Ge₀.₇₅(001)", "series": ["the Ge vacancy in a stack of SiO₂ on relaxed Si₀.₂₅Ge₀.₇₅(001), by its depth at interface 2, relaxed Si₀.₂₅Ge₀.₇₅(001) under SiO₂"], "model": "The clean cell has 212 atoms and is 11.2 × 11.2 Å in the plane. It repeats 18 Å of Si₀.₂₅Ge₀.₇₅ and 12 Å of amorphous SiO₂, with no vacuum. In the plane the Si₀.₂₅Ge₀.₇₅ has r²SCAN's lattice constant (a = 5.611 Å). The alloy is ordered, but its atoms that bond to the film's anions are all Si, and those that bear H are Ge. Its band edges are those of a 16-atom cell of another order, which in r²SCAN lay within 0.06 eV (about 10% of the gap) of the mean of six random 64-atom ones. The film is one small, fully bonded network of about 2.2 g/cm³, which stands in for the glass. The channel's atoms with one, two and three bonds to O number 5, 2 and 1 at interface 1, and 4, 3 and 2 at interface 2. The cell has the bonds of a model of SiO₂ on relaxed Si₀.₅Ge₀.₅(001). That is one of 48 networks that were annealed by switching bonds under a model of springs, with four H atoms on chosen sorts of site. The learned potential PET-MAD relaxed the lowest, and r²SCAN chose among eight for a low energy, a clean gap, a small field in the channel and a usual density. The cell was aged until 47 anneals and pushes with PET-MAD proposed nothing that r²SCAN put 0.01 eV lower. r²SCAN then relaxed its atoms and its period. A real interface has many local structures, and this is only one. The alloy's order has two planes of pure Ge and two of half Ge in turn, which a trend with depth will follow.", "method": "Plane-wave PAW DFT in our DFT code, with waves that fade out about a cutoff of 510 eV and end at 561, the one k-point (¼, ¼, ¼) and 0.01 eV of Gaussian smearing. The meta-GGA r²SCAN and the screened hybrid HSE06 each relaxed all the atoms, at a fixed lattice. The learned potential PET-MAD, which knows no charge, relaxed 64 starts near this site and proposed 22 forms. Rough neutral single points, and then the relaxed states' orbitals, suggested which charges could be stable with the Fermi level between about -0.2 and 1.1 eV on HSE06's scale below. No charge past ±4 was tried, nor past ±2 in a cell that differs from the clean one only by an O atom or an added H. r²SCAN relaxed the likeliest forms, and some that were built by rule, with the charge +3, +2, +1, 0, −1, −2, −3 or −4. In each charge that it held, it also relaxed any new form among the lowest two that another learned potential found from those forms and 32 or more distortions. That search had two rounds, whose starts and forms are counted together, repeats included. The second had more and other distortions, and handed up to twice as many forms to r²SCAN. HSE06 relaxed the lowest of them and further starts, with the charge +2, +1, 0, −1, −2, −3 or −4. Each charge's lowest state was then solved again, in every functional, with a free spin and a search for lower electronic states. A charge counts only if it stays at the defect. Its periodic images are removed by this study's own solution of Komsa and Pasquarello's model, with a Gaussian charge and a fitted dipole between layers of calculated permittivity, lined up at the far atoms. As a check, HSE06 relaxed each state again in a cell of twice the area, without that search. A layer's band edges are calculated apart, in the same functional on a k-mesh, and lined up by the potential at its inner atoms. They are the bulk material's, and lack a thin layer's confinement, though a monolayer's are those of the lone sheet. A crystal's have r²SCAN's shift from spin–orbit coupling, which nothing else has, and a glass's lie in the tails of its bands. No energy has vibrations or temperature.", "known_errors": "Against 10 measured levels of dangling bonds at Si and SiC under SiO₂, HSE06 was 0.58 eV off on average (28% of the gap). That failed our check, as it did no better between like cases than predicting no change. On Si its +1/0 levels were on average 0.31 eV too low (28%), and its 0/−1 levels 0.13 eV too high (12%). On SiC those of a C adatom over a second-layer C, which may not be the measured centre, were 2.01 eV too high (62%). Against 46 measured levels of main-group defects in bulk crystals, placed in the middle of such stacks' channels, HSE06 gave a value for 43, and was 0.13 eV off on average (7% of the gap). That missed our marks, but beat predicting no change between like cases. Against 24 measured levels of transition metals placed likewise, HSE06 was 0.18 eV off on average (13% of the gap). That passed our check. Against 9 measured levels in insulators, which are less surely assigned, HSE06 gave a value for 7, and was 0.54 eV off on average (8% of the insulator's calculated gap), mostly too low. That missed our marks, but beat predicting no change between like cases. Against 36 measured valence offsets at insulators, HSE06 was 0.73 eV off on average (36% of their size), mostly too low. That missed our marks, but beat predicting no change between like cases. HSE06's isotropic hyperfine couplings were a median of 22% from 9 measured ones. That missed our marks, but beat predicting no change between like cases. This stack's HSE06 barrier for electrons from Si₀.₂₅Ge₀.₇₅ into amorphous SiO₂, as a mean over its interfaces, is 0.81 eV (26%) under one laboratory's measurement. A 4×4 k-mesh moved r²SCAN's formation energies of seven defects by up to 0.03 eV (about 1%) in a stack on Si that is 12 Å wide, and a Si vacancy's by 0.18 eV (about 5%) in one of 11 Å. The search for forms had one round unless the method says two, and it can miss a lower one, above all in a glass. After one round, a harder search put some charge over 0.1 eV lower in r²SCAN in 18 of 70 random defects, by 0.55 eV on average (19% of those formation energies) and up to 1.3. After two, a third round did so in 8 of 50 others, by 0.47 eV on average (23% of those formation energies) and up to 1.0. A state with fewer than two unpaired electrons had our DFT code's light search for lower electronic states, and its standard one lowered none of 180 such states. In 139 defects, VASP's r²SCAN levels on the same structures differed by 0.02 eV on average (0.8% of the first layer's HSE06 gap).", "notes": ["In r²SCAN charge 0 lies 0.20 eV lower, by its relaxation alone, once the defect has moved to a site nearby, which isn't counted here.", "In r²SCAN charge −1 lies 0.19 eV lower, by its relaxation alone, once the defect has moved to a site nearby, which isn't counted here.", "A cell of twice the area moves HSE06's energy of charge +1 by +0.17 eV, −2 by +0.19 eV and −3 by +0.15 eV, so the values aren't converged to better than that.", "At a level outside the gap of Si₀.₂₅Ge₀.₇₅, one of the two charges would in time give its carrier to those bands. It stays at the defect here, since this thin cell's gap is wider or its own atoms hold it."], "conventions": "Edges, levels and orbitals count from each functional's own valence edge of Si₀.₂₅Ge₀.₇₅, where that layer comes nearest to the defect. A formation energy has the Fermi level there, and exchanges atoms with Ge. A solid element has its r²SCAN structure, a dense k-mesh, and no spin unless it's Cr, Mn, Fe, Co or Ni. Atoms keep their numbers in the clean stack. The near atoms' places count from the defect's centre, with z across the layers. Each is at its periodic image nearest that, so a bond may cross the cell's edge. An IAO charge is an atom's charge in our DFT code's intrinsic atomic orbitals. A distortion includes any shift of whole layers against each other, which so small a cell can exaggerate.", "the_site_in_the_clean_stack_in_HSE06": {"atoms": [{"atom": "Ge54", "bonds_angstrom": ["Si 2.398", "Ge 2.448", "Ge 2.450", "Ge 2.452"], "bond_angles_degrees": [108.2, 109.2, 109.2, 109.4, 109.9, 110.9], "iao_charge": -0.02}], "distances_between_its_neighbours_angstrom": [3.95, 3.95, 3.97, 3.99, 3.99, 4.01]}, "band_edges_eV": {"HSE06": {"Si₀.₂₅Ge₀.₇₅": {"valence": 0.0, "conduction": 0.83}, "amorphous SiO₂": {"valence": -4.36, "conduction": 3.11}}, "HISS": {"Si₀.₂₅Ge₀.₇₅": {"valence": 0.0, "conduction": 1.11}, "amorphous SiO₂": {"valence": -4.91, "conduction": 3.63}}, "TASK": {"Si₀.₂₅Ge₀.₇₅": {"valence": 0.0, "conduction": 0.82}, "amorphous SiO₂": {"valence": -4.12, "conduction": 4.38}}, "r²SCAN": {"Si₀.₂₅Ge₀.₇₅": {"valence": 0.0, "conduction": 0.48}, "amorphous SiO₂": {"valence": -3.72, "conduction": 2.64}}, "G₀W₀ from HSE06, in the bulk crystal, on HSE06's scale, with no like correction to the defect's levels": {"known_error": "G₀W₀'s edges aren't shown to be better than the hybrids'. It has no vertex terms or vibrations, its gap of Si is 1.41 eV, or 26% over the 1.12 measured at room temperature, and a start from r²SCAN made seven crystals' gaps 6 to 15% narrower.", "Si₀.₂₅Ge₀.₇₅": {"valence": -0.53, "conduction": 0.48}}}, "lowest held charges as the Fermi level rises through the gap of Si₀.₂₅Ge₀.₇₅": {"HSE06": ["0", "−1", "−2"], "HISS": ["+1", "0", "−1", "−2", "−3"], "TASK": ["0", "−1", "−2"], "r²SCAN": ["0", "−1", "−2"]}, "charge_transition_levels": [{"charges": "+1/0", "eV": {"HSE06": -0.18, "HISS": 0.08, "TASK": -0.26, "r²SCAN": -0.3}, "against Si₀.₂₅Ge₀.₇₅": {"under the valence edge": ["HSE06", "TASK", "r²SCAN"], "in the gap": ["HISS"]}, "in_HSE06": {"both_charges_can_be_the_lowest": true, "from the edges of Si₀.₂₅Ge₀.₇₅, eV": {"over_valence": -0.18, "under_conduction": 1.01}, "from the edges of amorphous SiO₂, eV": {"over_valence": 4.18, "under_conduction": 3.29}, "at the fixed atoms of charge +1": {"vertical_level_eV": -0.04, "relaxation_energy_eV": 0.15}, "at the fixed atoms of charge 0": {"vertical_level_eV": -0.38, "relaxation_energy_eV": 0.2}, "eV in a cell of twice the area": -0.3}}, {"charges": "0/−1", "eV": {"HSE06": 0.17, "HISS": 0.31, "TASK": 0.05, "r²SCAN": 0.01}, "against Si₀.₂₅Ge₀.₇₅": {"in the gap": ["HSE06", "HISS", "TASK", "r²SCAN"]}, "in_HSE06": {"both_charges_can_be_the_lowest": true, "from the edges of Si₀.₂₅Ge₀.₇₅, eV": {"over_valence": 0.17, "under_conduction": 0.66}, "from the edges of amorphous SiO₂, eV": {"over_valence": 4.53, "under_conduction": 2.94}, "at the fixed atoms of charge 0": {"vertical_level_eV": 0.33, "relaxation_energy_eV": 0.16}, "at the fixed atoms of charge −1": {"vertical_level_eV": 0.04, "relaxation_energy_eV": 0.12}, "eV in a cell of twice the area": 0.22}}, {"charges": "−1/−2", "eV": {"HSE06": 0.37, "HISS": 0.73, "TASK": 0.4, "r²SCAN": 0.18}, "against Si₀.₂₅Ge₀.₇₅": {"in the gap": ["HSE06", "HISS", "TASK", "r²SCAN"]}, "in_HSE06": {"both_charges_can_be_the_lowest": true, "from the edges of Si₀.₂₅Ge₀.₇₅, eV": {"over_valence": 0.37, "under_conduction": 0.46}, "from the edges of amorphous SiO₂, eV": {"over_valence": 4.73, "under_conduction": 2.74}, "at the fixed atoms of charge −1": {"vertical_level_eV": 0.67, "relaxation_energy_eV": 0.3}, "at the fixed atoms of charge −2": {"vertical_level_eV": 0.19, "relaxation_energy_eV": 0.18}, "eV in a cell of twice the area": 0.45}}, {"charges": "−2/−3", "eV": {"HSE06": 0.87, "HISS": 1.05, "TASK": 0.83, "r²SCAN": 0.65}, "against Si₀.₂₅Ge₀.₇₅": {"over the conduction edge": ["HSE06", "TASK", "r²SCAN"], "in the gap": ["HISS"]}, "in_HSE06": {"both_charges_can_be_the_lowest": true, "from the edges of Si₀.₂₅Ge₀.₇₅, eV": {"over_valence": 0.87, "under_conduction": -0.04}, "from the edges of amorphous SiO₂, eV": {"over_valence": 5.23, "under_conduction": 2.24}, "at the fixed atoms of charge −2": {"vertical_level_eV": 1.05, "relaxation_energy_eV": 0.18}, "at the fixed atoms of charge −3": {"vertical_level_eV": 0.76, "relaxation_energy_eV": 0.11}, "eV in a cell of twice the area": 0.84}}, {"charges": "−3/−4", "eV": {"HSE06": 1.2, "HISS": 1.52, "TASK": 1.26, "r²SCAN": 0.99}, "against Si₀.₂₅Ge₀.₇₅": {"over the conduction edge": ["HSE06", "HISS", "TASK", "r²SCAN"]}, "in_HSE06": {"both_charges_can_be_the_lowest": true, "from the edges of Si₀.₂₅Ge₀.₇₅, eV": {"over_valence": 1.2, "under_conduction": -0.36}, "from the edges of amorphous SiO₂, eV": {"over_valence": 5.56, "under_conduction": 1.91}, "at the fixed atoms of charge −3": {"vertical_level_eV": 1.36, "relaxation_energy_eV": 0.17}, "at the fixed atoms of charge −4": {"vertical_level_eV": 1.1, "relaxation_energy_eV": 0.1}, "eV in a cell of twice the area": 1.05}}], "U = E(q+1) + E(q−1) − 2E(q), in eV, by q": {"+1": {"r²SCAN": 0.34}, "0": {"HSE06": 0.35, "HISS": 0.24, "TASK": 0.3, "r²SCAN": 0.3}, "−1": {"HSE06": 0.2, "HISS": 0.42, "TASK": 0.35, "r²SCAN": 0.18}, "−2": {"HSE06": 0.5, "HISS": 0.32, "TASK": 0.43, "r²SCAN": 0.47}, "−3": {"HSE06": 0.33, "HISS": 0.48, "TASK": 0.43, "r²SCAN": 0.34}}, "charge_states": [{"charge": "+1", "formation_energy_eV": {"HSE06": 3.75, "HISS": 4.11, "r²SCAN": 3.68}, "in_HSE06": {"net_spin_moment_mu_B": 1, "atoms": [{"atom": "Si62", "bonds_angstrom": {"Si70": 2.364, "Ge69": 2.404, "Ge53": 2.412}, "bond_angles_degrees": [109.1, 109.3, 111.9], "iao_charge": 0.09, "iao_charge_in_the_clean_stack": 0.06}, {"atom": "Ge41", "bonds_angstrom": {"Si38": 2.437, "Ge49": 2.441, "Ge33": 2.485}, "bond_angles_degrees": [103.8, 105.9, 106.5], "iao_charge": -0.06, "iao_charge_in_the_clean_stack": -0.02}, {"atom": "Ge46", "bonds_angstrom": {"Si40": 2.436, "Ge55": 2.438, "Ge37": 2.479}, "bond_angles_degrees": [103.6, 104.5, 108.0], "iao_charge": -0.07, "iao_charge_in_the_clean_stack": -0.02}, {"atom": "Ge57", "bonds_angstrom": {"Si72": 2.432, "Ge51": 2.471, "Ge65": 2.491}, "bond_angles_degrees": [107.8, 108.4, 110.5], "iao_charge": 0.03, "iao_charge_in_the_clean_stack": -0.02}], "distances_across_the_defect_angstrom": {"Ge46–Ge57": 3.67, "Ge41–Ge57": 3.71, "Ge41–Ge46": 3.73, "Si62–Ge41": 3.74, "Si62–Ge46": 3.84, "Si62–Ge57": 3.88}, "largest_move_of_a_host_atom_angstrom": {"within 5 Å": 0.23, "beyond": 0.06}, "hirshfeld_spins": {"Ge46": 0.3, "Ge41": 0.27, "Ge49": 0.05, "Ge55": 0.05}, "hyperfine_couplings_MHz": [{"atom": "Ge46", "isotope": "Ge-73", "isotropic": -142.8, "principal_values": [-171.7, -128.9, -127.9]}, {"atom": "Ge41", "isotope": "Ge-73", "isotropic": -136.3, "principal_values": [-161.9, -124.0, -122.8]}, {"atom": "Si62", "isotope": "Si-29", "isotropic": 13.5, "principal_values": [6.4, 6.7, 27.4]}, {"atom": "Ge49", "isotope": "Ge-73", "isotropic": -17.4, "principal_values": [-21.6, -15.7, -14.8]}], "localised_orbitals": [{"eV": -0.63, "spin": "up", "filling": 1.0, "share_on_the_near_atoms": 0.5, "largest_shares": {"Ge46": 0.15, "Ge41": 0.14, "Ge49": 0.04, "Ge55": 0.04}}, {"eV": -0.03, "spin": "up", "filling": 0.0, "share_on_the_near_atoms": 0.59, "largest_shares": {"Ge57": 0.13, "Si62": 0.11, "Ge41": 0.09, "Ge46": 0.07}}, {"eV": 0.09, "spin": "down", "filling": 0.0, "share_on_the_near_atoms": 0.61, "largest_shares": {"Ge41": 0.2, "Ge46": 0.16, "Ge49": 0.05, "Ge55": 0.04}}, {"eV": 0.19, "spin": "down", "filling": 0.0, "share_on_the_near_atoms": 0.61, "largest_shares": {"Ge57": 0.15, "Ge46": 0.13, "Ge41": 0.07, "Si62": 0.05}}], "included_correction_for_periodic_images_eV": 0.01, "near_atoms_angstrom": {"Ge41": [1.3, 1.31, -1.25], "Ge46": [-1.27, -1.39, -1.26], "Ge57": [1.35, -1.37, 1.31], "Si62": [-1.37, 1.41, 1.37], "Si38": [0.01, 2.75, -2.73], "Si72": [-0.07, -2.8, 2.69], "Ge69": [-2.74, 0.0, 2.75], "Si70": [0.01, 2.75, 2.75], "Ge53": [-2.78, 2.75, -0.06], "Ge37": [-2.79, -0.1, -2.74], "Ge65": [2.8, 0.06, 2.75], "Ge33": [2.76, 0.02, -2.8], "Si40": [0.02, -2.79, -2.78], "Ge49": [2.8, 2.77, 0.01], "Ge55": [-2.78, -2.84, 0.0], "Ge51": [2.82, -2.81, -0.05], "Si30": [-1.4, 1.35, -3.98]}}, "change of HSE06's formation energy in a cell of twice the area, eV": 0.17, "higher_forms_without_the_electronic_search": {"HSE06": [{"eV_higher": 0.2, "net_spin_moment_mu_B": 1, "new_bonds_angstrom": {"Ge27–Ge41": 2.51, "Si30–Ge41": 2.39, "Ge33–Si38": 2.41, "Si38–Ge49": 2.37, "Ge41–Ge48": 2.44}, "broken_bonds_angstrom": {"Ge27–Si38": 4.07, "Si30–Si38": 3.89, "Ge33–Ge41": 3.85, "Si38–Ge48": 4.01, "Ge41–Ge49": 3.87}}], "r²SCAN": [{"eV_higher": 0.2, "net_spin_moment_mu_B": 1, "new_bonds_angstrom": {"Ge27–Ge41": 2.51, "Si30–Ge41": 2.39, "Ge33–Si38": 2.41, "Si38–Ge49": 2.37, "Ge41–Ge48": 2.44}, "broken_bonds_angstrom": {"Ge27–Si38": 4.06, "Si30–Si38": 3.89, "Ge33–Ge41": 3.86, "Si38–Ge48": 4.0, "Ge41–Ge49": 3.88}}]}}, {"charge": "0", "formation_energy_eV": {"HSE06": 3.57, "HISS": 4.19, "r²SCAN": 3.38}, "in_HSE06": {"net_spin_moment_mu_B": 0, "atoms": [{"atom": "Si62", "bonds_angstrom": {"Si70": 2.375, "Ge53": 2.435, "Ge69": 2.512}, "bond_angles_degrees": [100.2, 101.0, 109.3], "iao_charge": 0.08, "iao_charge_in_the_clean_stack": 0.06}, {"atom": "Ge41", "bonds_angstrom": {"Si38": 2.439, "Ge49": 2.445, "Ge33": 2.599}, "bond_angles_degrees": [97.5, 98.5, 105.4], "iao_charge": -0.09, "iao_charge_in_the_clean_stack": -0.02}, {"atom": "Ge46", "bonds_angstrom": {"Si40": 2.44, "Ge55": 2.443, "Ge37": 2.564}, "bond_angles_degrees": [97.5, 98.5, 104.8], "iao_charge": -0.12, "iao_charge_in_the_clean_stack": -0.02}, {"atom": "Ge57", "bonds_angstrom": {"Si72": 2.416, "Ge51": 2.471, "Ge65": 2.569}, "bond_angles_degrees": [102.4, 106.9, 109.0], "iao_charge": 0.03, "iao_charge_in_the_clean_stack": -0.02}], "distances_across_the_defect_angstrom": {"Si62–Ge41": 3.06, "Ge46–Ge57": 3.21, "Ge41–Ge46": 3.55, "Si62–Ge46": 3.58, "Ge41–Ge57": 3.61, "Si62–Ge57": 3.66}, "largest_move_of_a_host_atom_angstrom": {"within 5 Å": 0.5, "beyond": 0.16}, "localised_orbitals": [{"eV": 0.33, "spin": "both", "filling": 0.0, "share_on_the_near_atoms": 0.58, "largest_shares": {"Ge57": 0.18, "Ge46": 0.11, "Ge37": 0.06, "Ge65": 0.04}}, {"eV": 0.47, "spin": "both", "filling": 0.0, "share_on_the_near_atoms": 0.6, "largest_shares": {"Si62": 0.21, "Ge41": 0.1, "Ge33": 0.06, "Ge57": 0.05}}], "included_correction_for_periodic_images_eV": 0.0, "near_atoms_angstrom": {"Ge41": [1.09, 1.39, -1.04], "Ge46": [-1.1, -1.41, -1.07], "Si62": [-1.08, 1.42, 1.12], "Ge57": [1.19, -1.45, 1.19], "Ge69": [-2.58, 0.05, 2.6], "Ge33": [2.62, 0.05, -2.66], "Ge37": [-2.69, -0.13, -2.62], "Ge65": [2.71, 0.02, 2.65], "Si70": [0.03, 2.77, 2.72], "Ge53": [-2.74, 2.76, -0.06], "Si38": [0.02, 2.8, -2.71], "Si40": [-0.01, -2.81, -2.75], "Si72": [-0.08, -2.86, 2.7], "Ge49": [2.8, 2.8, 0.0], "Ge55": [-2.76, -2.86, -0.03], "Ge51": [2.81, -2.85, -0.05], "Si30": [-1.39, 1.36, -3.93]}}, "change of HSE06's formation energy in a cell of twice the area, eV": 0.05, "higher_forms_without_the_electronic_search": {"HSE06": [{"eV_higher": 0.05, "net_spin_moment_mu_B": 2}], "r²SCAN": [{"eV_higher": 0.02, "net_spin_moment_mu_B": 2}]}}, {"charge": "−1", "formation_energy_eV": {"HSE06": 3.74, "HISS": 4.5, "r²SCAN": 3.39}, "in_HSE06": {"net_spin_moment_mu_B": 1, "atoms": [{"atom": "Si62", "bonds_angstrom": {"Si70": 2.436, "Ge53": 2.465, "Ge69": 2.54}, "bond_angles_degrees": [96.3, 97.7, 104.5], "iao_charge": 0.11, "iao_charge_in_the_clean_stack": 0.06}, {"atom": "Ge41", "bonds_angstrom": {"Si38": 2.445, "Ge49": 2.454, "Ge33": 2.59}, "bond_angles_degrees": [97.5, 97.8, 105.9], "iao_charge": -0.08, "iao_charge_in_the_clean_stack": -0.02}, {"atom": "Ge46", "bonds_angstrom": {"Ge55": 2.451, "Si40": 2.481, "Ge37": 2.495}, "bond_angles_degrees": [97.9, 99.0, 99.3], "iao_charge": -0.2, "iao_charge_in_the_clean_stack": -0.02}, {"atom": "Ge57", "bonds_angstrom": {"Si72": 2.409, "Ge51": 2.469, "Ge65": 2.483}, "bond_angles_degrees": [105.7, 106.3, 111.8], "iao_charge": -0.06, "iao_charge_in_the_clean_stack": -0.02}], "distances_across_the_defect_angstrom": {"Si62–Ge41": 2.89, "Si62–Ge46": 3.23, "Ge41–Ge46": 3.47, "Si62–Ge57": 3.56, "Ge46–Ge57": 3.57, "Ge41–Ge57": 3.68}, "largest_move_of_a_host_atom_angstrom": {"within 5 Å": 0.56, "beyond": 0.19}, "hirshfeld_spins": {"Ge57": 0.37}, "hyperfine_couplings_MHz": [{"atom": "Ge57", "isotope": "Ge-73", "isotropic": -144.7, "principal_values": [-183.1, -125.9, -125.3]}, {"atom": "Ge46", "isotope": "Ge-73", "isotropic": -51.0, "principal_values": [-53.8, -50.2, -48.8]}, {"atom": "Si72", "isotope": "Si-29", "isotropic": -13.4, "principal_values": [-22.4, -10.2, -7.6]}, {"atom": "Ge41", "isotope": "Ge-73", "isotropic": -17.6, "principal_values": [-20.0, -16.8, -15.9]}], "localised_orbitals": [{"eV": -0.16, "spin": "up", "filling": 1.0, "share_on_the_near_atoms": 0.49, "largest_shares": {"Ge46": 0.14, "Ge41": 0.09, "Ge49": 0.05, "Ge55": 0.04}}, {"eV": -0.12, "spin": "down", "filling": 1.0, "share_on_the_near_atoms": 0.51, "largest_shares": {"Ge46": 0.15, "Ge41": 0.1, "Ge49": 0.05, "Ge55": 0.04}}, {"eV": 0.04, "spin": "up", "filling": 1.0, "share_on_the_near_atoms": 0.51, "largest_shares": {"Ge57": 0.19, "Ge46": 0.05, "Ge37": 0.04, "Ge74": 0.04}}, {"eV": 0.67, "spin": "down", "filling": 0.0, "share_on_the_near_atoms": 0.58, "largest_shares": {"Ge57": 0.14, "Ge41": 0.08, "Si62": 0.07, "Ge46": 0.06}}, {"eV": 0.78, "spin": "up", "filling": 0.0, "share_on_the_near_atoms": 0.59, "largest_shares": {"Si62": 0.19, "Ge41": 0.1, "Ge33": 0.07, "Ge69": 0.04}}, {"eV": 0.89, "spin": "down", "filling": 0.0, "share_on_the_near_atoms": 0.61, "largest_shares": {"Ge57": 0.16, "Si62": 0.14, "Ge41": 0.05, "Ge33": 0.04}}], "included_correction_for_periodic_images_eV": 0.04, "near_atoms_angstrom": {"Si62": [-1.01, 1.26, 0.97], "Ge41": [1.06, 1.39, -1.04], "Ge46": [-1.24, -1.21, -1.1], "Ge57": [1.34, -1.38, 1.37], "Ge69": [-2.56, 0.03, 2.56], "Ge33": [2.6, 0.06, -2.65], "Si70": [0.03, 2.68, 2.65], "Si40": [-0.09, -2.72, -2.69], "Ge53": [-2.72, 2.7, -0.08], "Si38": [-0.02, 2.8, -2.72], "Ge37": [-2.82, -0.15, -2.71], "Si72": [-0.01, -2.86, 2.71], "Ge49": [2.8, 2.78, 0.0], "Ge55": [-2.76, -2.83, -0.06], "Ge65": [2.85, 0.01, 2.76], "Ge51": [2.81, -2.82, 0.02], "Si30": [-1.45, 1.37, -3.94]}}, "change of HSE06's formation energy in a cell of twice the area, eV": 0.1}, {"charge": "−2", "formation_energy_eV": {"HSE06": 4.11, "HISS": 5.23, "r²SCAN": 3.57}, "in_HSE06": {"net_spin_moment_mu_B": 0, "atoms": [{"atom": "Si62", "bonds_angstrom": {"Si70": 2.389, "Ge69": 2.433, "Ge53": 2.569}, "bond_angles_degrees": [98.0, 100.7, 104.6], "iao_charge": 0.08, "iao_charge_in_the_clean_stack": 0.06}, {"atom": "Ge41", "bonds_angstrom": {"Si38": 2.451, "Ge49": 2.504, "Ge33": 2.515}, "bond_angles_degrees": [96.3, 97.8, 98.4], "iao_charge": -0.2, "iao_charge_in_the_clean_stack": -0.02}, {"atom": "Ge46", "bonds_angstrom": {"Si40": 2.468, "Ge37": 2.498, "Ge55": 2.504}, "bond_angles_degrees": [95.7, 97.9, 98.1], "iao_charge": -0.21, "iao_charge_in_the_clean_stack": -0.02}, {"atom": "Ge57", "bonds_angstrom": {"Si72": 2.443, "Ge65": 2.508, "Ge51": 2.636}, "bond_angles_degrees": [97.4, 98.6, 108.7], "iao_charge": -0.01, "iao_charge_in_the_clean_stack": -0.02}], "distances_across_the_defect_angstrom": {"Si62–Ge57": 3.01, "Ge41–Ge46": 3.19, "Si62–Ge41": 3.28, "Ge46–Ge57": 3.32, "Si62–Ge46": 3.37, "Ge41–Ge57": 3.39}, "largest_move_of_a_host_atom_angstrom": {"within 5 Å": 0.49, "beyond": 0.09}, "localised_orbitals": [{"eV": 0.17, "spin": "both", "filling": 1.0, "share_on_the_near_atoms": 0.5, "largest_shares": {"Ge46": 0.09, "Ge57": 0.06, "Si62": 0.05, "Ge41": 0.05}}, {"eV": 0.23, "spin": "both", "filling": 1.0, "share_on_the_near_atoms": 0.57, "largest_shares": {"Ge41": 0.17, "Ge46": 0.12, "Ge49": 0.06, "Ge55": 0.06}}, {"eV": 1.05, "spin": "both", "filling": 0.0, "share_on_the_near_atoms": 0.59, "largest_shares": {"Si62": 0.17, "Ge57": 0.14, "Ge51": 0.07, "Ge53": 0.06}}], "included_correction_for_periodic_images_eV": 0.12, "near_atoms_angstrom": {"Ge41": [1.09, 1.15, -1.18], "Ge46": [-1.1, -1.17, -1.18], "Si62": [-1.03, 1.09, 1.33], "Ge57": [1.05, -1.09, 1.36], "Ge53": [-2.62, 2.59, -0.02], "Ge51": [2.67, -2.67, 0.0], "Ge49": [2.73, 2.7, -0.09], "Ge69": [-2.69, 0.01, 2.74], "Si70": [0.01, 2.7, 2.74], "Ge55": [-2.7, -2.77, -0.1], "Si38": [0.08, 2.75, -2.74], "Ge33": [2.72, 0.1, -2.78], "Si72": [-0.06, -2.8, 2.71], "Ge37": [-2.77, -0.16, -2.74], "Si40": [-0.06, -2.75, -2.77], "Ge65": [2.79, 0.04, 2.76], "Si30": [-1.41, 1.37, -3.96]}}, "change of HSE06's formation energy in a cell of twice the area, eV": 0.19}, {"charge": "−3", "formation_energy_eV": {"HSE06": 4.98, "HISS": 6.28, "r²SCAN": 4.23}, "in_HSE06": {"net_spin_moment_mu_B": 1, "atoms": [{"atom": "Si62", "bonds_angstrom": {"Si70": 2.376, "Ge69": 2.422, "Ge53": 2.459}, "bond_angles_degrees": [102.1, 103.8, 104.8], "iao_charge": -0.01, "iao_charge_in_the_clean_stack": 0.06}, {"atom": "Ge41", "bonds_angstrom": {"Si38": 2.463, "Ge49": 2.516, "Ge33": 2.525}, "bond_angles_degrees": [94.9, 97.1, 97.4], "iao_charge": -0.16, "iao_charge_in_the_clean_stack": -0.02}, {"atom": "Ge46", "bonds_angstrom": {"Si40": 2.481, "Ge37": 2.511, "Ge55": 2.516}, "bond_angles_degrees": [94.4, 96.7, 97.5], "iao_charge": -0.16, "iao_charge_in_the_clean_stack": -0.02}, {"atom": "Ge57", "bonds_angstrom": {"Si72": 2.445, "Ge65": 2.516, "Ge51": 2.54}, "bond_angles_degrees": [98.1, 99.3, 104.7], "iao_charge": -0.12, "iao_charge_in_the_clean_stack": -0.02}], "distances_across_the_defect_angstrom": {"Ge41–Ge46": 3.09, "Ge46–Ge57": 3.23, "Si62–Ge41": 3.29, "Ge41–Ge57": 3.3, "Si62–Ge57": 3.35, "Si62–Ge46": 3.38}, "largest_move_of_a_host_atom_angstrom": {"within 5 Å": 0.54, "beyond": 0.07}, "hirshfeld_spins": {"Si62": 0.28, "Ge57": 0.12, "Ge51": 0.06, "Ge53": 0.05}, "hyperfine_couplings_MHz": [{"atom": "Si62", "isotope": "Si-29", "isotropic": -423.2, "principal_values": [-491.5, -390.4, -387.8]}, {"atom": "Ge57", "isotope": "Ge-73", "isotropic": -126.9, "principal_values": [-137.0, -122.6, -121.2]}, {"atom": "Ge51", "isotope": "Ge-73", "isotropic": -15.2, "principal_values": [-22.7, -11.6, -11.2]}, {"atom": "Si60", "isotope": "Si-29", "isotropic": -7.7, "principal_values": [-18.9, -2.2, -2.0]}], "localised_orbitals": [{"eV": 0.47, "spin": "down", "filling": 1.0, "share_on_the_near_atoms": 0.57, "largest_shares": {"Ge46": 0.15, "Ge41": 0.13, "Ge49": 0.07, "Ge55": 0.06}}, {"eV": 0.48, "spin": "up", "filling": 1.0, "share_on_the_near_atoms": 0.54, "largest_shares": {"Ge41": 0.13, "Si62": 0.07, "Ge57": 0.06, "Si38": 0.05}}, {"eV": 0.62, "spin": "down", "filling": 1.0, "share_on_the_near_atoms": 0.55, "largest_shares": {"Ge57": 0.12, "Ge41": 0.07, "Si62": 0.06, "Ge46": 0.05}}, {"eV": 0.78, "spin": "up", "filling": 1.0, "share_on_the_near_atoms": 0.56, "largest_shares": {"Si62": 0.14, "Ge57": 0.14, "Ge51": 0.06, "Ge53": 0.04}}, {"eV": 1.39, "spin": "down", "filling": 0.0, "share_on_the_near_atoms": 0.59, "largest_shares": {"Si62": 0.22, "Ge57": 0.1, "Ge51": 0.05, "Ge53": 0.05}}], "included_correction_for_periodic_images_eV": 0.27, "near_atoms_angstrom": {"Ge41": [1.06, 1.11, -1.15], "Ge46": [-1.06, -1.13, -1.15], "Ge57": [1.12, -1.18, 1.23], "Si62": [-1.18, 1.24, 1.26], "Ge49": [2.71, 2.67, -0.09], "Ge53": [-2.72, 2.69, -0.01], "Ge69": [-2.7, 0.04, 2.71], "Ge55": [-2.68, -2.75, -0.09], "Si70": [-0.04, 2.72, 2.72], "Si38": [0.07, 2.74, -2.71], "Ge33": [2.72, 0.09, -2.76], "Ge37": [-2.76, -0.15, -2.71], "Si72": [0.01, -2.8, 2.68], "Ge51": [2.74, -2.74, 0.04], "Si40": [-0.04, -2.74, -2.74], "Ge65": [2.78, -0.02, 2.72], "Si30": [-1.42, 1.37, -3.95]}}, "change of HSE06's formation energy in a cell of twice the area, eV": 0.15}, {"charge": "−4", "formation_energy_eV": {"HSE06": 6.17, "HISS": 7.8, "r²SCAN": 5.22}, "in_HSE06": {"net_spin_moment_mu_B": 0, "atoms": [{"atom": "Si62", "bonds_angstrom": {"Si70": 2.388, "Ge53": 2.431, "Ge69": 2.441}, "bond_angles_degrees": [98.3, 99.0, 101.7], "iao_charge": -0.13, "iao_charge_in_the_clean_stack": 0.06}, {"atom": "Ge41", "bonds_angstrom": {"Si38": 2.48, "Ge49": 2.531, "Ge33": 2.55}, "bond_angles_degrees": [93.3, 95.4, 96.1], "iao_charge": -0.12, "iao_charge_in_the_clean_stack": -0.02}, {"atom": "Ge46", "bonds_angstrom": {"Si40": 2.497, "Ge37": 2.525, "Ge55": 2.527}, "bond_angles_degrees": [93.0, 96.1, 96.8], "iao_charge": -0.12, "iao_charge_in_the_clean_stack": -0.02}, {"atom": "Ge57", "bonds_angstrom": {"Si72": 2.456, "Ge51": 2.493, "Ge65": 2.532}, "bond_angles_degrees": [98.3, 99.6, 101.9], "iao_charge": -0.15, "iao_charge_in_the_clean_stack": -0.02}], "distances_across_the_defect_angstrom": {"Ge41–Ge46": 2.99, "Si62–Ge41": 3.11, "Ge46–Ge57": 3.12, "Ge41–Ge57": 3.19, "Si62–Ge46": 3.24, "Si62–Ge57": 3.37}, "largest_move_of_a_host_atom_angstrom": {"within 5 Å": 0.61, "beyond": 0.09}, "localised_orbitals": [{"eV": 0.65, "spin": "both", "filling": 1.0, "share_on_the_near_atoms": 0.55, "largest_shares": {"Ge46": 0.14, "Ge41": 0.12, "Ge49": 0.07, "Ge55": 0.07}}, {"eV": 0.84, "spin": "both", "filling": 1.0, "share_on_the_near_atoms": 0.54, "largest_shares": {"Ge57": 0.1, "Ge41": 0.07, "Si62": 0.07, "Ge46": 0.05}}, {"eV": 1.13, "spin": "both", "filling": 1.0, "share_on_the_near_atoms": 0.58, "largest_shares": {"Si62": 0.17, "Ge57": 0.11, "Ge51": 0.05, "Ge53": 0.05}}], "included_correction_for_periodic_images_eV": 0.46, "near_atoms_angstrom": {"Ge41": [1.02, 1.07, -1.1], "Ge46": [-1.02, -1.12, -1.1], "Ge57": [1.16, -1.22, 1.13], "Si62": [-1.16, 1.23, 1.12], "Ge69": [-2.67, 0.1, 2.67], "Ge49": [2.7, 2.67, -0.07], "Si70": [-0.1, 2.7, 2.69], "Si38": [0.05, 2.72, -2.67], "Ge55": [-2.67, -2.74, -0.08], "Ge37": [-2.75, -0.15, -2.67], "Si72": [0.03, -2.79, 2.65], "Ge65": [2.76, -0.03, 2.69], "Ge33": [2.72, 0.09, -2.73], "Si40": [-0.03, -2.74, -2.72], "Ge53": [-2.75, 2.72, 0.05], "Ge51": [2.78, -2.78, 0.06], "Si30": [-1.41, 1.37, -3.94]}}, "change of HSE06's formation energy in a cell of twice the area, eV": 0.01}], "HSE06's levels beyond that range, without the electronic search, eV": {"+2/+1": -0.48}, "charges_tried_and_not_held": {"r²SCAN": {"+3": "a hole lay in the stack's own filled states, wholly or in part"}}, "agreement_of_the_functionals": {"formation_energies_of_one_sign": "6 of 6"}, "run_times": ["r²SCAN relaxation in our DFT code (212 atoms): 55 s on 16 vCPUs (AMD EPYC).", "search of the defect's forms with the learned potential PET-MAD, 2 runs (211 atoms): 137 to 240 s each on 16 vCPUs (Intel Xeon).", "r²SCAN single point with a search for lower states in our DFT code (212 atoms): 140 s on 16 vCPUs (AMD EPYC).", "r²SCAN rough single points on the proposed forms in our DFT code, 4 runs (211 atoms): 86 to 139 s each on 16 vCPUs (AMD EPYC, AMD EPYC 9755).", "r²SCAN relaxation in our DFT code, 61 runs (211 atoms): 12 to 35 s each on one H100.", "relaxations with a learned potential, and not DFT, 14 runs (211 atoms): 5 to 14 s each on one shared H100.", "r²SCAN single point with a search for lower states in our DFT code, 7 runs (211 atoms): 16 to 25 s each on one H100.", "HSE06 relaxation in our DFT code (212 atoms): 328 s on 16 vCPUs (AMD EPYC).", "HSE06 single point with a search for lower states in our DFT code (212 atoms): 38 s on one H200.", "HSE06 relaxation in our DFT code, 15 runs (211 to 423 atoms): 17 to 128 s each on one H100.", "HSE06 single point with a search for lower states in our DFT code, 16 runs (211 atoms): 40 to 177 s each on one H100.", "HISS single point with a search for lower states in our DFT code, 7 runs (211 to 212 atoms): 53 to 102 s each on one H100.", "TASK single point with a search for lower states in our DFT code, 6 runs (211 atoms): 15 to 20 s each on one H100.", "TASK single point with a search for lower states in our DFT code (212 atoms): 139 s on 16 vCPUs (AMD EPYC).", "HSE06 relaxation in our DFT code (424 atoms): 44 s on one H200."]}